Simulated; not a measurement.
{"formula": "Hg4CdSe5", "space_group": "P3m1", "property": "relaxed structure and formation energy", "method": {"name": "r²SCAN+rVV10", "program": "dft"}, "notes": ["A learned potential took the relaxation's first steps, and DFT finished it. No distortion of lower symmetry was looked for, except any that an order of spins or orbitals brings, so the crystal may be unstable against one.", "The values with spin–orbit coupling rest on a further run, with no atom moved. All the others leave it out.", "The hull is built from a list of measured and predicted phases of these elements, in the same method. Most of those were relaxed by a learned potential and then loosely by DFT, which in a few left the potential's cell as it was.", "A label such as Hg1 counts that element's sites, in the structure's order.", "The formation energy is relative to solid Hg, hcp Cd and trigonal Se."], "caution": "Some of these results are doubtful; see the notes after them.", "structure": {"cell": {"a": 4.338, "c": 35.472}, "sites": [["Hg", "1a", 0, 0, 0], ["Hg", "1a", 0, 0, 0.1991], ["Hg", "1a", 0, 0, 0.398], ["Hg", "1a", 0, 0, 0.5985], ["Hg", "1a", 0, 0, 0.7992], ["Hg", "1b", "1/3", "2/3", 0.4982], ["Hg", "1b", "1/3", "2/3", 0.6989], ["Hg", "1b", "1/3", "2/3", 0.8995], ["Cd", "1b", "1/3", "2/3", 0.0991], ["Cd", "1b", "1/3", "2/3", 0.2981], ["Se", "1a", 0, 0, 0.0752], ["Se", "1a", 0, 0, 0.2743], ["Se", "1a", 0, 0, 0.4732], ["Se", "1a", 0, 0, 0.6737], ["Se", "1a", 0, 0, 0.8744], ["Se", "1b", "1/3", "2/3", 0.1739], ["Se", "1b", "1/3", "2/3", 0.3729], ["Se", "1b", "1/3", "2/3", 0.5734], ["Se", "1b", "1/3", "2/3", 0.774], ["Se", "1b", "1/3", "2/3", 0.9747]], "relaxed_in": "r²SCAN+rVV10", "before_relaxation": {"source": "a calculated one from the Alexandria database", "space_group": "P3m1", "cell": {"a": 4.419, "c": 36.116}, "sites": [["Hg", "1a", 0, 0, 0], ["Hg", "1a", 0, 0, 0.1988], ["Hg", "1a", 0, 0, 0.3974], ["Hg", "1a", 0, 0, 0.5981], ["Hg", "1a", 0, 0, 0.7991], ["Hg", "1b", "1/3", "2/3", 0.4977], ["Hg", "1b", "1/3", "2/3", 0.6986], ["Hg", "1b", "1/3", "2/3", 0.8995], ["Cd", "1b", "1/3", "2/3", 0.099], ["Cd", "1b", "1/3", "2/3", 0.2976], ["Se", "1a", 0, 0, 0.0752], ["Se", "1a", 0, 0, 0.274], ["Se", "1a", 0, 0, 0.4727], ["Se", "1a", 0, 0, 0.6735], ["Se", "1a", 0, 0, 0.8743], ["Se", "1b", "1/3", "2/3", 0.1737], ["Se", "1b", "1/3", "2/3", 0.3724], ["Se", "1b", "1/3", "2/3", 0.5731], ["Se", "1b", "1/3", "2/3", 0.7739], ["Se", "1b", "1/3", "2/3", 0.9747]]}}, "values": {"formation_energy_eV_per_atom": -0.324, "energy_above_hull_meV_per_atom": 25, "cohesive_energy_eV_per_atom": 2.1, "band_gap_eV": 0.0, "states_at_fermi_level_per_eV_per_atom": 0.005, "unenhanced_sommerfeld_coefficient_mJ_per_K2_per_mol_of_atoms": 0.012, "density_g_per_cm3": 7.52, "volume_Å3_per_atom": 28.9, "magnetic_order": "none", "formation_energy_with_spin_orbit_eV_per_atom": -0.333, "band_gap_with_spin_orbit_eV": 0.0, "states_at_fermi_level_with_spin_orbit_per_eV_per_atom": 0.0, "dimensions_of_bonding": 3, "is_polar": true, "nearest_neighbours_Å": {"Cd–Se": 2.64, "Hg–Se": 2.66}, "neighbours": {"Hg1, Hg2, Hg3, Hg4, Hg5, Hg6, Hg7 and Hg8": "4 Se at 2.66 to 2.67 Å [HgSe₄ tetrahedron]", "Cd1 and Cd2": "4 Se at 2.64 to 2.65 Å [CdSe₄ tetrahedron]", "Se1 and Se2": "3 Cd at 2.64 Å and 1 Hg at 2.67 Å", "Se3, Se4, Se5, Se8, Se9 and Se10": "4 Hg at 2.66 to 2.67 Å", "Se6 and Se7": "1 Cd at 2.65 Å and 3 Hg at 2.66 Å"}, "lowest_mixture_of_other_formulas": [{"formula": "HgSe", "space_group": "P3_221", "share_of_atoms": 0.8, "formation_energy_eV_per_atom": -0.254, "structure_is_from": "the Materials Project"}, {"formula": "CdSe", "space_group": "P6_3mc", "share_of_atoms": 0.2, "formation_energy_eV_per_atom": -0.726, "structure_is_from": "the Materials Project"}], "energy_above_that_mixture_meV_per_atom": 25}, "notes_on_the_results": {"notes": ["The states at the Fermi level are averaged over about 0.1 eV. The mesh of k-points doesn't resolve so few, so they and the Sommerfeld coefficient are only rough.", "Through its 4 Se, each Hg shares corners with 6 to 12 Hg (Hg–Se–Hg 109 to 110°) and 0 to 6 Cd. Through its 4 Se, each Cd shares corners with 6 Hg and 6 Cd (Cd–Se–Cd 110°).", "The HgSe in the mixture lies 24 meV per atom below its usual form, which is in space group F-43m (COD 9000047).", "Another structure of this formula, one from the Materials Project in space group I-4m2, lies 3 meV per atom below the crystal, which counts as a tie, and has nearly the same volume.", "No lower state came from starting with parallel spins.", "Any gap is under 0.05 eV, as the valence and conduction bands touch or nearly do.", "With spin–orbit coupling it has no gap, as the valence and conduction bands touch. Without it there is none, as they touch.", "Its bands, in r²SCAN+rVV10, touch or overlap only slightly, and that functional can close a real gap."], "on_the_method": {"known_error": "On compounds with a large volume per atom in our tests, it missed measured formation enthalpies by 0.06 eV per atom and volumes by 1.7% on average. Its competing phases and elements may have used any of our builds. Put on one zero, their energies agreed within 0.13 meV per atom in nine of ten, but about one magnetic run in fifty ended in another state."}}, "run_times": {"relaxation_and_ground_state": ["The learned potential PET-MAD, first guess at the structure, which DFT may not use (20 atoms): 14 s on 4 vCPUs (AMD EPYC).", "r²SCAN+rVV10 single point, 2 runs (20 atoms): 29 s (64 k-points, light settings) and 43 s (27 k-points, spin-polarised) on 4 vCPUs (AMD EPYC).", "r²SCAN+rVV10 single point, 3 runs (20 atoms): from 16 s (64 k-points, spin-polarised, light settings) to 28 s (225 k-points) on 16 vCPUs (AMD EPYC), summing to 61 s.", "r²SCAN+rVV10 relaxation (20 atoms, 144 k-points, 5 steps): 35 s on 16 vCPUs (AMD EPYC).", "r²SCAN+rVV10 single point with band energies, 3 runs (20 atoms, 144 k-points): from 16 s (bands at 4 k-points) to 48 s (bands at 60 k-points) on 16 vCPUs (AMD EPYC), summing to 88 s.", "r²SCAN+rVV10 single point with density of states (20 atoms, 49 k-points, 392-point k-mesh for the density of states): 34 s on 16 vCPUs (AMD EPYC).", "r²SCAN+rVV10+SOC single point with density of states (20 atoms, 49 k-points, 392-point k-mesh for the density of states): 13 min on 16 vCPUs (AMD EPYC).", "r²SCAN+rVV10+SOC single point with band energies (20 atoms, 49 k-points, bands at 8 k-points): 46 s on 16 vCPUs (AMD EPYC).", "Together these used 4.6 vCPU-hours."]}}